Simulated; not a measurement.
{"formula": "Pb8O5(AsO4)2", "space_group": "C2/m", "property": "electric field gradients and quadrupole couplings", "method": {"name": "r²SCAN", "program": "dft", "known_error": "In our tests on 74 crystals, 83 quadrupole couplings of various elements lay typically 10% from the measured ones, and within 25% four times in five, though small ones can be far off."}, "notes": ["The gradients are for atoms at rest. Vzz is the tensor's principal value of largest size. A coupling is the size of eQVzz/h, for the isotope's tabulated quadrupole moment Q (Stone, IAEA, INDC(NDS)-0833, 2021). A site's number counts its element's sites in the structure's order.", "Spin–orbit coupling is left out, which can move the gradients at and beside Pb. In our tests it moved some heavy elements' by next to nothing, and Bi's in Bi₂Se₃ by over half.", "The remaining notes are on the crystal's structure and ground state.", "The gap in r²SCAN is typically 20 to 30% too narrow, by our tests.", "With spin–orbit coupling a gap in r²SCAN is usually too narrow, so it needn't be nearer the real one than the gap without."], "caution": "Some of these results are doubtful; see the notes after them.", "structure": {"cell": {"a": 10.846, "b": 10.513, "c": 14.744, "beta": 98.08}, "sites": [["Pb", "4i", 0.0679, 0, 0.217], ["Pb", "4i", 0.1729, 0, 0.6168], ["Pb", "4i", 0.2386, 0, 0.9831], ["Pb", "4i", 0.4271, 0, 0.8009], ["Pb", "8j", 0.0856, 0.2536, 0.4027], ["Pb", "8j", 0.1905, 0.233, 0.7957], ["As", "4g", 0, 0.2469, 0], ["As", "4i", 0.3432, 0, 0.4048], ["O", "4i", 0.1878, 0, 0.367], ["O", "4i", 0.2286, 0, 0.8337], ["O", "4i", 0.3621, 0, 0.5205], ["O", "8j", 0.0318, 0.1409, 0.7093], ["O", "8j", 0.0747, 0.1532, 0.931], ["O", "8j", 0.0974, 0.3674, 0.6388], ["O", "8j", 0.1046, 0.338, 0.067], ["O", "8j", 0.1869, 0.3586, 0.3052]], "relaxed_in": "r²SCAN", "starting_structure": "a measured one from the Crystallography Open Database"}, "values": {"sites": {"Pb1": {"Vzz_1e21_V_per_m2": -51.5, "asymmetry": 0.81}, "Pb2": {"Vzz_1e21_V_per_m2": -32.6, "asymmetry": 0.53}, "Pb3": {"Vzz_1e21_V_per_m2": -60.2, "asymmetry": 0.07}, "Pb4": {"Vzz_1e21_V_per_m2": -47.5, "asymmetry": 0.18}, "Pb5": {"Vzz_1e21_V_per_m2": -35.3, "asymmetry": 0.89}, "Pb6": {"Vzz_1e21_V_per_m2": -44.1, "asymmetry": 0.57}, "As1": {"Vzz_1e21_V_per_m2": -1.18, "asymmetry": 0.9, "Vzz_axis": "at 35° to its shortest bond (to O)", "isotope": "75As", "quadrupole_coupling_size_MHz": 8.91, "highest_NQR_line_MHz": 5.02}, "As2": {"Vzz_1e21_V_per_m2": -2.19, "asymmetry": 0.02, "Vzz_axis": "along c (towards a neighbouring O)", "isotope": "75As", "quadrupole_coupling_size_MHz": 16.5, "highest_NQR_line_MHz": 8.23}, "O1": {"Vzz_1e21_V_per_m2": 11.5, "asymmetry": 0.06, "isotope": "17O", "quadrupole_coupling_size_MHz": 7.12, "highest_NQR_line_MHz": 2.14}, "O2": {"Vzz_1e21_V_per_m2": 1.81, "asymmetry": 0.96, "isotope": "17O", "quadrupole_coupling_size_MHz": 1.12, "highest_NQR_line_MHz": 0.298}, "O3": {"Vzz_1e21_V_per_m2": 12.5, "asymmetry": 0.12, "isotope": "17O", "quadrupole_coupling_size_MHz": 7.75, "highest_NQR_line_MHz": 2.32}, "O4": {"Vzz_1e21_V_per_m2": -3.46, "asymmetry": 0.32, "isotope": "17O", "quadrupole_coupling_size_MHz": 2.14, "highest_NQR_line_MHz": 0.63}, "O5": {"Vzz_1e21_V_per_m2": 12.0, "asymmetry": 0.2, "isotope": "17O", "quadrupole_coupling_size_MHz": 7.43, "highest_NQR_line_MHz": 2.21}, "O6": {"Vzz_1e21_V_per_m2": 12.1, "asymmetry": 0.3, "isotope": "17O", "quadrupole_coupling_size_MHz": 7.49, "highest_NQR_line_MHz": 2.21}, "O7": {"Vzz_1e21_V_per_m2": 12.2, "asymmetry": 0.16, "isotope": "17O", "quadrupole_coupling_size_MHz": 7.56, "highest_NQR_line_MHz": 2.26}, "O8": {"Vzz_1e21_V_per_m2": -2.45, "asymmetry": 0.86, "isotope": "17O", "quadrupole_coupling_size_MHz": 1.51, "highest_NQR_line_MHz": 0.41}}}, "ground_state": {"method": "r²SCAN", "program": "dft", "energy_above_hull_meV_per_atom": 0, "magnetic_order": "none"}, "notes_on_the_results": {"notes": ["By Löwdin's projections, As1's p orbital along the axis of Vzz holds 0.68 electrons, and the two across it 0.68 each on average; As2's p orbital along the axis of Vzz holds 0.67 electrons, and the two across it 0.68 each on average. These counts move charge from anions to cations, so they compare only between sites with like neighbours, and to about 0.03 electron. In our tests an imbalance of under 0.2 electron followed the gradient poorly.", "We haven't compared a gradient at Pb1, Pb2, Pb3, Pb4, Pb5 and Pb6 with measurement, so the known error doesn't cover it.", "Where the asymmetry is near 1, Vzz's sign and axis say little.", "The remaining notes are on the crystal's structure and ground state.", "The ground state's band edges weren't searched for again with spin–orbit coupling, so its gap with that may be too wide."]}, "run_times": {"this_property": ["r²SCAN single point with electric field gradients (46 atoms, 48 k-points): 32 s on 16 vCPUs (AMD EPYC).", "r²SCAN single point (46 atoms, 48 k-points): 42 s on 16 vCPUs (AMD EPYC).", "Together these used 20 vCPU-minutes."]}}